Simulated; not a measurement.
{"formula": "Ca2Cr2O5", "space_group": "Ima2", "property": "piezoelectric response", "method": {"name": "r²SCAN+U (U = 1 eV on Cr), from the Berry phases and stresses of strained cells, the Born charges and the vibrations at Γ, at 0 K, with those charges from Berry phases, and with the electronic permittivity in HSE06, in its magnetic order", "program": "dft", "known_error": "In our tests of r²SCAN on three crystals like wurtzite, d₃₃ was 2 to 20% from the measured one, and a soft crystal's coefficients, or those whose electrons' and atoms' parts largely cancel, can be much further off; none of those tests was on a magnet."}, "notes": ["Perturbation theory here doesn't take r²SCAN with spin, so the electronic permittivity, on which k² and g rest in part, is HSE06's. In our tests HSE06's electronic permittivity was 5% below the measured one in MnO, and 7 to 25% below PBEsol+U's in four oxides.", "The coefficients are the independent ones of one domain, in Voigt's notation, with x along a and y in the plane of a and b. e is for a held strain, and d for a free crystal.", "The remaining notes are on the crystal's structure and ground state.", "In our tests on oxides, the gap in r²SCAN with a U missed measured ones by 0.5 eV on average, and was about as often too wide as too narrow.", "r²SCAN+U can choose the wrong magnetic order, or give one to a crystal that really has none."], "structure": {"cell": {"a": 14.945, "b": 5.521, "c": 5.341}, "sites": [["Ca", "8c", 0.1039, 0.0213, 0], ["Cr", "4a", 0, 0, 0.4953], ["Cr", "4b", 0.25, 0.5663, 0.0489], ["O", "4b", 0.25, 0.6197, 0.4026], ["O", "8c", 0.013, 0.7483, 0.2466], ["O", "8c", 0.1357, 0.0576, 0.4856]], "relaxed_in": "r²SCAN+U (U = 1 eV on Cr)", "starting_structure": "a calculated one from the Materials Project"}, "values": {"largest_longitudinal_e_C_per_m2": 0.39, "largest_longitudinal_d_pC_per_N": 2.8, "largest_shear_d_pC_per_N": 5.5, "size_of_hydrostatic_d_pC_per_N": 1.1, "largest_longitudinal_g_mV_m_per_N": 20.5, "largest_thickness_coupling_k2_percent": 0.6, "largest_shear_thickness_coupling_k2_percent": 1.4, "largest_clamped_film_e31f_C_per_m2": 0.66, "largest_harvesting_figure_GPa": 3.1, "e_C_per_m2": {"e15": -0.27, "e24": -0.05, "e31": -0.57, "e32": -0.25, "e33": 0.22}, "d_pC_per_N": {"d15": -5.5, "d24": -0.6, "d31": -2.6, "d32": -0.8, "d33": 2.3}, "elastic_constants_GPa": {"C11": 260, "C12": 106, "C13": 80.1, "C22": 237, "C23": 91.8, "C33": 215, "C44": 84.0, "C55": 49.3, "C66": 59.6}}, "ground_state": {"method": "r²SCAN+U", "program": "dft", "energy_above_hull_meV_per_atom": 157, "magnetic_order": "antiferromagnetic"}, "notes_on_the_results": {"notes": ["The longitudinal e is largest in size along (x, y, z) = (0.85, 0.00, 0.53), at −0.39 C/m². Of that, +0.18 comes from the electrons with the atoms held, and −0.57 from the atoms' shifts.", "A plate's most nearly longitudinal thickness vibration has a coupling k² of up to 0.6%, with the plate's normal along (x, y, z) = (0.81, 0.00, 0.58). Along it, the static permittivity with the cell held is 15.1, and the stiffness against stretching is 219 GPa. A shear thickness vibration's k² is up to 1.4%, with the normal along (x, y, z) = (0.48, 0.00, 0.88). Its motion is along (x, y, z) = (0.89, 0.00, −0.45), with an e of 0.36 C/m² in size and a stiffness at zero field of 69.9 GPa. The static permittivity along that normal is 15.3.", "In a film that its substrate holds in the plane, the transverse coefficient e₃₁,f, which is the charge on its faces for a stretch in the plane, is up to 0.66 C/m² in size, with the film's normal along c. With that normal, e₃₁,f is −0.66 C/m² for a stretch along (x, y, z) = (1.00, 0.00, 0.00), against −0.34 for one across that. Of the −0.66, +0.26 comes from the electrons with the atoms held, and −0.92 from the atoms' shifts. The harvesting figure e₃₁,f²/ε is up to 3.1 GPa, with the normal along c, where the film's relative permittivity is 15.5.", "In size, the largest longitudinal d is 2.8 pC/N, along (x, y, z) = (0.86, 0.00, 0.51). The largest voltage coefficient g of a plate with electrodes on its faces, which is d over the free crystal's permittivity, both along its normal, is 20.5 mV m/N, along (x, y, z) = (0.86, 0.00, 0.50). The largest shear coefficient of any cut is 5.5 pC/N in size, with the field along a, and the shear in a plane that contains the field. The hydrostatic coefficient, which is the polarisation that an equal pressure on all sides gives, is 1.1 pC/N in size. For a field along the polar axis, in whichever sense gives the larger result, the least of the three principal strain coefficients is −2.3 pC/N.", "For comparison, the crystal was relaxed again and calculated wholly in PBEsol, with a U of 2.8 eV on Cr. Its volume there is 1.3% smaller. That gives a largest longitudinal e of 0.44 C/m² and d of 5.5 pC/N. That relaxation, and any run in PBEsol with phonons or Berry phases, count in this record's times, but not in its values."]}, "run_times": {"this_property": ["r²SCAN+U finite-difference Γ-point phonons with their ground state (36 atoms, 60 k-points, spin-polarised): 75 min on 16 vCPUs (AMD EPYC).", "r²SCAN+U single point with Berry-phase polarisation, 37 runs (36 atoms, spin-polarised): from 5.0 min (108 k-points) to 22 min (147 k-points) on 16 vCPUs (AMD EPYC), summing to 6.9 h.", "HSE06 single point (36 atoms, 18 k-points, spin-polarised): 1.8 min on 16 vCPUs (AMD EPYC).", "HSE06 DFPT permittivity and Born charges with their ground state (36 atoms, 18 k-points, spin-polarised): 92 min on 32 vCPUs (AMD EPYC).", "PBEsol+U single point (36 atoms, 24 k-points, spin-polarised): 53 s on 4 vCPUs (AMD EPYC).", "PBEsol+U single point, 2 runs (36 atoms, spin-polarised): 34 s (96 k-points) and 35 s (100 k-points) on 16 vCPUs (AMD EPYC).", "PBEsol+U relaxation (36 atoms, 50 k-points, spin-polarised, 5 steps): 57 s on 16 vCPUs (AMD EPYC).", "PBEsol+U single point with band energies, 2 runs (36 atoms, 100 k-points, spin-polarised): 62 s (bands at 34 k-points) and 1.7 min (bands at 91 k-points) on 16 vCPUs (AMD EPYC).", "PBEsol+U DFPT Γ-point phonons, permittivity and Born charges with their ground state (36 atoms, 60 k-points, 240-point k-mesh for the field's response in a reduced basis, spin-polarised): 1.8 h on 32 vCPUs (Intel Xeon).", "PBEsol+U single point with Berry-phase polarisation, 7 runs (36 atoms, 216 k-points, spin-polarised): 5.1 to 8.7 min each on 32 vCPUs (AMD EPYC), summing to 52 min.", "Together these used 264 vCPU-hours."]}}